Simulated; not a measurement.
{"formula": "CaBiO2I", "space_group": "Cmcm", "property": "spin–orbit splittings at the band edges", "method": {"name": "r²SCAN with spin–orbit coupling", "program": "dft", "known_error": "In our tests on 11 semiconductors with no atom heavier than tellurium, r²SCAN's split-off energies were typically 5% under the measured ones (in Carrier and Wei, arXiv:cond-mat/0403409), while its gaps are usually too narrow, and its spin splittings have had only one test against measurement (Sakano et al., arXiv:1205.3005)."}, "notes": ["The bands, and so the gap, were made self-consistent with spin–orbit coupling, with no atom moved.", "The crystal has an inversion, which with time reversal keeps every level twofold, so no band's spins are split.", "Coordinates of k are in the reciprocal axes of the conventional cell.", "The remaining notes are on the crystal's structure and ground state.", "With spin–orbit coupling a gap in r²SCAN is usually too narrow, so it needn't be nearer the real one than the gap without."], "values": {"r²SCAN_gap_without_the_coupling_eV": 3.32, "r²SCAN_gap_with_the_coupling_eV": 2.99, "valence_top_at": "near k = (0.52, 0.01, 0.5)", "conduction_bottom_at": "Γ", "valence_spin_splitting_meV": 0, "valence_spin_splitting_coefficient_α_eV_Å": 0, "conduction_spin_splitting_meV": 0, "conduction_spin_splitting_coefficient_α_eV_Å": 0}, "structure": {"cell": {"a": 5.748, "b": 13.34, "c": 5.668}, "sites": [["Ca", "4c", 0, 0.0809, 0.25], ["Bi", "4c", 0, 0.4222, 0.25], ["O", "8e", 0.262, 0, 0], ["I", "4c", 0, 0.7568, 0.25]], "relaxed_in": "r²SCAN", "starting_structure": "a calculated one from the Alexandria database"}, "ground_state": {"method": "r²SCAN", "program": "dft", "energy_above_hull_meV_per_atom": 0, "magnetic_order": "none"}, "notes_on_the_results": {"notes": ["Without the coupling, neither edge is a threefold level that lies clear of the other bands, so no split-off energy is given.", "The remaining notes are on the crystal's structure and ground state.", "An estimate puts this formula's other structure higher. It rests on a stored DFT result in the DFT code's r²SCAN+rVV10, shifted by a fit to the scale of the DFT code's r²SCAN. Only the shift depends on a structure that a learned potential relaxed.", "Without spin–orbit coupling, a wide gap in r²SCAN of an oxide of Bi is typically within about 10% of the measured edge of absorption."]}, "run_times": {"this_property": ["r²SCAN+SOC single point with band energies (10 atoms, 48 k-points, with a search for the band edges over many further k-points): 8 s on 16 vCPUs (AMD EPYC)."]}}